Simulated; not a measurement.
{"formula": "LuNbO4", "space_group": "C2/c", "property": "band gap under pressure", "method": {"name": "r²SCAN, from cells of slightly less and more volume with the shape and atoms relaxed, at 0 K", "program": "dft", "known_error": "In our tests of r²SCAN on nine mostly stiff crystals without moments, the gap's dE/d ln V was on average 1.0 eV from the measured one and its dE/dP 7 meV per GPa, though a soft crystal's error per GPa can be many times that."}, "notes": ["The remaining notes are on the crystal's structure and ground state.", "In a wide-gap oxide of Ti, V, Nb, Ta, Mo or W, the gap in r²SCAN is typically 0 to 15% below the measured edge of absorption, by our tests."], "caution": "Some of these results are doubtful; see the notes after them.", "structure": {"cell": {"a": 7.015, "b": 10.833, "c": 5.054, "beta": 132.18}, "sites": [["Lu", "4e", 0, 0.1282, 0.25], ["Nb", "4e", 0, 0.6098, 0.25], ["O", "8f", 0.1652, 0.2881, 0.6631], ["O", "8f", 0.2498, 0.0324, 0.7931]], "relaxed_in": "r²SCAN", "starting_structure": "a calculated one from the Materials Project"}, "values": {"gap_slope_with_pressure_meV_per_GPa": -5.1, "gap_slope_with_log_volume_eV": 0.82, "least_direct_gap_slope_with_log_volume_eV": -0.48, "hydrostatic_bulk_modulus_GPa": 160}, "ground_state": {"method": "r²SCAN", "program": "dft", "energy_above_hull_meV_per_atom": 0, "band_gap_eV": 4.09, "magnetic_order": "none"}, "notes_on_the_results": {"notes": ["With 2% less and more volume (steps of 0.02 in ln V), and the shape and atoms relaxed, the pressure changes by +3.36 and −3.04 GPa, which is a bulk modulus of 160 GPa. Each 1% of volume changes a by 0.33%, b by 0.45% and c by 0.27%, and the angles too.", "The r²SCAN gap changes by −16 meV when squeezed and by +17 meV when stretched, so dE/d ln V is 0.82 eV and dE/dP is −5.1 meV per GPa.", "The least direct gap changes by +10 meV when squeezed and by −10 meV when stretched, so its dE/d ln V is −0.48 eV and its dE/dP is 3.0 meV per GPa.", "A slope of under 1 eV in the volume is within the method's error, so even its sign is unsure."]}, "run_times": {"this_property": ["r²SCAN relaxation in a fixed cell, 9 runs (12 atoms, 288 k-points): from 10 s (2 steps) to 57 s (6 steps) on 16 vCPUs, summing to 3.6 min.", "r²SCAN single point with band energies, 3 runs (12 atoms, 75 k-points): from 6 s to 24 s (both of those: bands at 46 k-points) on 4 vCPUs, summing to 37 s.", "Together these used 60 vCPU-minutes."]}}